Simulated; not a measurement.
{"formula": "RbHg2InF8", "space_group": "P-1", "property": "Bader charges", "method": {"name": "r²SCAN, with Bader's analysis of the density", "program": "our DFT code", "known_error": "In our tests on over 100 crystals, our DFT code's and VASP's mean charges of an element differed by 0.01 e in the median, and by about 0.3 e at most, in perchlorates, where our DFT code's match a calculation with all the electrons."}, "notes": ["Sites are numbered by element in the order of the structure's list, and are given only where an element's atoms differ by 0.05 e or more.", "A Bader charge is not an oxidation state: in a salt it's usually smaller, and in an alloy it also counts how the atoms share the space.", "Our own script averages the atoms' charges, and gives any maximum of the density on a bond between two like atoms of a non-metal or metalloid to those atoms.", "The values leave out spin–orbit coupling.", "The remaining notes are on the crystal's structure and ground state.", "The gap of a halide in r²SCAN is typically 25 to 35% too narrow, by our tests."], "structure": {"cell": {"a": 4.693, "b": 5.609, "c": 7.847, "alpha": 80.11, "beta": 85.06, "gamma": 88.77}, "sites": [["Rb", "1a", 0, 0, 0], ["Hg", "2i", 0.4456, 0.4652, 0.2444], ["In", "1b", 0, 0, 0.5], ["F", "2i", 0.0852, 0.7378, 0.716], ["F", "2i", 0.153, 0.7911, 0.3229], ["F", "2i", 0.3723, 0.2222, 0.4809], ["F", "2i", 0.4757, 0.2738, 0.9784]], "relaxed_in": "r²SCAN", "starting_structure": "a calculated one from the Alexandria database"}, "values": {"mean_charges_e": {"Rb": 0.92, "Hg": 1.33, "In": 2.19, "F": -0.72}, "charges_of_unlike_sites_e": {"F1": -0.76, "F2": -0.75, "F3": -0.69, "F4": -0.68}, "mean_basin_volumes_Å3": {"Rb": 24.4, "Hg": 20.7, "In": 11.4, "F": 15.3}}, "ground_state": {"method": "r²SCAN", "program": "our DFT code", "energy_above_hull_meV_per_atom": 64, "magnetic_order": "none"}, "run_times": {"this_property": ["Our DFT code, r²SCAN single point with Bader charges (12 atoms, 200 k-points): 16 s on 16 vCPUs (Intel Xeon)."]}}